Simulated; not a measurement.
{"formula": "Cr2Rh3Ir4", "space_group": "C2/m", "property": "magnetic ground state among collinear orders", "method": {"name": "r²SCAN", "program": "dft", "known_error": "On metals of V to Ni other than oxides and halides in our tests, it told rightly whether a magnet has a net moment or is an antiferromagnet in 82 of 96, made strong magnets' net moments 14% too large on average, and gave moments to 13 of 22 that have no magnetic order. Its competing phases and elements may have used any of our builds. Put on one zero, their energies agreed within 0.13 meV per atom in nine of ten, but about one magnetic run in fifty ended in another state."}, "notes": ["The moments are spins alone, and a site's is that within a sphere whose radius is about 0.4 of its atom's shortest bond.", "A label such as Rh1 counts that element's sites, in the structure's order.", "The values with spin–orbit coupling rest on a further run, with no atom moved and the spins started along c. All the others leave it out.", "r²SCAN puts the magnetic metals Cr, Fe and Co too low in energy beside many of their compounds, so one that has been made can seem unstable, most of all where that element is among its competing phases.", "Plain r²SCAN's moments in the antiferromagnetic metals that we tested were about right where the measured ones are large, but 1 to 2 μB too high where those are about 2 μB or less. Plain r²SCAN also gives moments, small or large, to many metals that have no magnetic order."], "caution": "Some of these results are doubtful; see the notes after them.", "values": {"magnetic_order": "antiferromagnetic", "kind_of_order_is_decided_in_this_method": true, "net_moment_μB_per_formula_unit": 0.0, "site_moments_μB": {"Cr": [2.51, -2.51], "Rh1": [0.26, -0.26], "Ir1": [0.16, -0.16], "Ir2": [0.09, -0.09]}, "with_spin_orbit": {"sizes_of_spin_moments_μB": {"Cr": 2.51, "Rh": {"from": 0.02, "to": 0.26}, "Ir": 0.11}}, "without_it_on_the_same_k_points": {"sizes_of_spin_moments_μB": {"Cr": 2.51, "Rh": {"from": 0.01, "to": 0.28}, "Ir": 0.12}}, "list_of_orders": [{"order": "the ground state's order (spins opposed in none of the Cr–Cr pairs at 3.74 Å, all at 4.61 Å and all at 4.72 Å)", "energy_meV_per_magnetic_atom": -47}, {"order": "spins opposed in none of the Cr–Cr pairs at 3.74 Å, all at 4.61 Å and none at 4.72 Å", "energy_meV_per_magnetic_atom": -9.8}, {"order": "parallel spins", "energy_meV_per_magnetic_atom": 0}, {"order": "spins opposed in all of the Cr–Cr pairs at 3.74 Å, half at 4.61 Å and half at 4.72 Å", "energy_meV_per_magnetic_atom": 19.0}]}, "structure": {"cell": {"a": 8.493, "b": 3.81, "c": 8.065, "beta": 108.51}, "sites": [["Cr", "4i", 0.3349, 0, 0.7812], ["Rh", "2a", 0, 0, 0], ["Rh", "4i", 0.3314, 0, 0.4454], ["Ir", "4i", 0.0029, 0, 0.6669], ["Ir", "4i", 0.3357, 0, 0.1111]], "relaxed_in": "r²SCAN", "starting_structure": "a calculated one from the Alexandria database"}, "ground_state": {"method": "r²SCAN", "program": "dft", "energy_above_hull_meV_per_atom": 50}, "notes_on_the_results": {"notes": ["By their coarse meshes of k-points, the list's energies can be several meV off.", "Spins are parallel out to 3.81 Å, and opposed in all of the Cr–Cr pairs at 4.63 Å and in all at 4.65 Å. The spins form alternating (010) layers, 1.9 Å apart.", "This is the lowest state found from 13 collinear starts. The list's distances and energies, per Cr, are from rougher runs with fewer k-points, on the structure relaxed from parallel spins. With the two compared states relaxed and with the full k-points, this state lies 44 meV per Cr below parallel spins. The list leaves out further states, from +35 up."]}}